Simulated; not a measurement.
{"formula": "ZrTiC2", "space_group": "R-3m", "property": "electric field gradients and quadrupole couplings", "method": {"name": "r²SCAN", "program": "dft", "known_error": "In our tests on 74 crystals, 83 quadrupole couplings of various elements lay typically 10% from the measured ones, and within 25% four times in five, though small ones can be far off."}, "notes": ["The gradients are for atoms at rest. Vzz is the tensor's principal value of largest size. A coupling is the size of eQVzz/h, for the isotope's tabulated quadrupole moment Q (Stone, IAEA, INDC(NDS)-0833, 2021)."], "caution": "Some of these results are doubtful; see the notes after them.", "structure": {"cell": {"a": 3.209, "c": 15.635}, "sites": [["Zr", "3a", 0, 0, 0], ["Ti", "3b", 0, 0, 0.5], ["C", "6c", 0, 0, 0.2448]], "relaxed_in": "r²SCAN", "starting_structure": "a calculated one from the Materials Project"}, "values": {"sites": {"Zr": {"Vzz_1e21_V_per_m2": 0.73, "asymmetry": 0.0, "isotope": "91Zr", "quadrupole_coupling_size_MHz": 3.09, "highest_NQR_line_MHz": 0.927}, "Ti": {"Vzz_1e21_V_per_m2": -0.37, "asymmetry": 0.0, "Vzz_axis": "along c", "isotope": "49Ti", "quadrupole_coupling_size_MHz": 2.18, "highest_NQR_line_MHz": 0.468}, "C": {"Vzz_1e21_V_per_m2": 0.09, "asymmetry": 0.0}}}, "ground_state": {"method": "r²SCAN", "program": "dft", "energy_above_hull_meV_per_atom": 64, "magnetic_order": "none"}, "notes_on_the_results": {"notes": ["At Zr and C, a coarser mesh of k-points may change the gradient by up to a quarter, or by 0.04 × 10²¹ V/m² where it is small.", "The remaining notes are on the crystal's structure and ground state.", "Learned potentials relaxed some other structures of this formula and put them higher, and DFT didn't calculate them, so one may still be lower."]}, "run_times": {"this_property": ["r²SCAN single point with electric field gradients (4 atoms, 23,328 k-points): 13 s on 16 vCPUs (AMD EPYC).", "r²SCAN single point with electric field gradients (4 atoms, 8,788 k-points): 13 s on 4 vCPUs (AMD EPYC).", "Together these used 4.3 vCPU-minutes."]}}